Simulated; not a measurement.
{"material": "amorphous SiO₂/largely crystalline HfO₂ with an oxide layer of 50% Ce and 50% Ge", "family": "dipole layers between amorphous silica and largely crystalline hafnia", "design": {"dopant": "Ge", "codopant": "Ce", "share": 50}, "added_cations_1e14_per_cm2": {"Ce": 3.63, "Ge": 3.63}, "method": "Learned potentials made this structure. NEP89 quenched the two films, and PET-MAD relaxed them, and then, with every mass set to 25 u, melted the middle of the stack at 5000 K, held it at 3200 K for 4.5 ps, cooled it to 1400 K in 9 ps and then to 100 K, and relaxed it. r²SCAN at 500 eV (PAW, Γ point, dipole correction) then relaxed it for up to 12 steps, towards 0.12 eV/Å. Atoms tagged 0 stayed where the potentials put them, and those tagged 2 moved as one body. The undoped stacks' and crystalline oxides' values were calculated beforehand in the DFT code, with the same PAW files. A threshold shift is the vacuum step of a blank, which is the same stack with a layer of HfO₂, less this stack's.", "check_against_measurements": "This method missed its check: for six elements, differences between mean shifts were 0.32 V off, where 0.25 was allowed and predicting no change gives 0.44. That supports a large change's direction, and not its size. The other quantities are unchecked. No measured shift was compared for Ce. No measured shift was compared for Ge.", "limits": "There is no silicon channel, gate metal or fixed charge, and the layer was put at the interface by hand. The potentials have no explicit long-range electrostatics. PET-MAD's energies favour large dipoles more than r²SCAN's do, so it probably exaggerates differences between layers. The slab's free faces can set its gap. The melt's height is fixed by an assumed volume for each oxide, which the added thickness mostly repeats.", "note": "This is one small glass. Its step scatters from glass to glass by 0.6 to 1.2 V, depending on the layer, so only the mean of many is a prediction. A state's shares are as the DFT code divides it among the atoms, and another division would give other shares.", "zero_of_the_shifts": "The blank only adds HfO₂ to HfO₂, which should shift nothing, yet its vacuum step lies 0.26 ± 0.05 V from that of the stack with no layer, for an unknown cause. So the zero of these shifts is unsure by about that much, and those from the blank were mostly more negative than the measured ones.", "threshold_shift_of_all_cells_V": {"mean": -0.392, "standard_error": 0.061, "cells": 122, "mean_from_the_stack_with_no_layer": -0.126}, "r2SCAN": {"vacuum_step_hafnia_less_silica_eV": -1.18, "slab_gap_eV": 1.505, "highest_filled_state_shares": {"Si": 0.01, "O": 0.88, "Hf": 0.01, "Ce": 0.09, "Ge": 0.01}, "lowest_empty_state_shares": {"Si": 0.0, "O": 0.05, "Hf": 0.0, "Ce": 0.95, "Ge": 0.0}, "threshold_shift_V": -0.36, "largest_force_left_eV_per_angstrom": 0.072, "dopants": {"Ce": {"effective_coordination_number": 5.33, "oxygen_bond_angstrom": 2.245, "share_of_its_oxygens_on_Si": 0.27, "share_of_its_oxygens_on_Hf": 0.73}, "Ge": {"effective_coordination_number": 3.97, "oxygen_bond_angstrom": 1.749, "share_of_its_oxygens_on_Si": 0.19, "share_of_its_oxygens_on_Hf": 0.62}}, "Si_O_Si_bridges": 42, "oxygens_on_one_Si": 12, "O_O_bonds": 0}, "structure_from_the_learned_potentials": {"cell_angstrom": [10.5, 10.5, 30.0], "elements": "Si O Si O O O O Si Si Si O Si Si O O O O O Si O O O Si Si O O Si O O Si Si O Si O O O O O Si O O Si O O O O O Si Si O O O O Si Si O O O O O O Si Si O O O O Si O Si O O O Hf Hf O Hf Hf O Hf Hf O O O O O O O O O Hf Hf Hf O O O O O O O Hf Hf Hf Hf O O O O Hf O O O Hf O O Hf O O O O O Hf O O O O O Hf O O O O Hf O Hf Hf Hf Hf O O O O O Hf O Ce Ce Ge O Ge O O O O O O O O O Ge Ge O O O O O Ce Ce", "tags": "111110010000110110011101010101100001001110000101001011000001110010111011222111211211211111222111121211121212111112122212112122121112111112111221111111111111111111111111", "positions_angstrom": [[6.4, 6.842, 9.899], [1.973, 3.578, 14.999], [1.813, 4.42, 10.883], [4.114, 1.227, 15.885], [7.175, 0.53, 9.902], [4.228, 0.771, 6.226], [3.615, 0.023, 8.58], [0.003, 6.812, 10.36], [8.544, 1.323, 6.342], [1.654, 8.799, 6.846], [7.317, 7.693, 6.323], [6.32, 3.353, 6.378], [7.994, 5.794, 12.039], [7.445, 3.24, 10.108], [10.498, 6.438, 8.767], [6.641, 5.818, 11.141], [9.083, 6.483, 11.059], [3.289, 8.769, 6.677], [4.272, 9.977, 7.196], [6.804, 8.277, 10.527], [2.7, 1.566, 13.474], [7.522, 3.132, 17.722], [1.027, 1.058, 6.057], [5.996, 3.143, 9.358], [3.034, 5.487, 8.243], [5.057, 2.052, 10.135], [7.544, 6.204, 6.966], [0.487, 8.307, 10.72], [8.376, 9.32, 8.206], [5.985, 0.96, 10.884], [7.908, 2.861, 11.63], [3.107, 3.1, 7.352], [0.102, 6.146, 7.187], [7.594, 2.522, 5.793], [7.888, 10.376, 5.926], [9.055, 1.833, 11.996], [9.104, 5.886, 6.659], [1.35, 9.315, 8.388], [9.814, 5.2, 16.582], [9.684, 10.475, 10.177], [1.006, 5.788, 11.066], [2.081, 4.222, 7.887], [1.308, 1.248, 7.663], [0.946, 4.78, 6.88], [2.177, 1.953, 5.279], [1.51, 3.538, 12.195], [8.712, 1.345, 7.986], [6.376, 8.991, 11.942], [7.343, 9.203, 6.926], [6.665, 4.953, 6.385], [6.572, 1.936, 12.143], [1.139, 9.95, 5.799], [5.298, 10.156, 11.48], [4.049, 5.51, 9.504], [8.544, 0.18, 9.11], [5.803, 9.532, 7.318], [6.145, 2.661, 7.856], [0.892, 7.412, 6.538], [7.179, 6.339, 8.544], [8.213, 4.229, 12.408], [1.505, 3.76, 9.39], [1.577, 2.787, 13.639], [2.012, 0.276, 8.774], [4.918, 3.121, 5.541], [3.367, 4.9, 10.836], [10.025, 1.533, 5.697], [1.668, 0.337, 10.359], [0.452, 9.909, 11.008], [5.282, 4.536, 9.204], [3.613, 2.255, 6.052], [4.784, 6.94, 9.63], [7.74, 9.646, 12.547], [2.063, 9.618, 22.872], [9.069, 7.946, 24.002], [0.33, 5.51, 22.394], [10.445, 8.86, 20.522], [9.186, 2.382, 21.474], [0.346, 4.425, 19.185], [9.078, 4.52, 22.9], [1.169, 7.713, 16.062], [5.469, 7.76, 20.2], [7.319, 6.701, 24.13], [6.366, 7.222, 18.466], [7.363, 1.161, 21.618], [5.567, 1.554, 23.576], [3.397, 1.596, 18.347], [7.452, 6.181, 20.456], [5.449, 9.556, 19.212], [2.416, 6.586, 15.084], [0.181, 9.308, 15.334], [3.81, 0.218, 23.409], [7.311, 0.218, 23.421], [5.566, 7.954, 23.996], [3.575, 8.65, 20.444], [3.829, 3.548, 21.418], [0.264, 1.878, 13.998], [0.336, 6.192, 20.3], [3.821, 9.14, 24.712], [8.513, 9.113, 18.533], [9.069, 1.55, 23.592], [7.453, 4.586, 19.159], [2.092, 2.761, 17.01], [3.747, 0.136, 19.699], [3.829, 5.513, 22.392], [4.063, 6.077, 20.326], [2.068, 1.554, 23.574], [6.642, 2.522, 15.316], [2.058, 7.047, 22.196], [3.884, 5.406, 15.537], [3.598, 1.02, 21.52], [0.41, 1.277, 21.652], [5.602, 1.533, 19.879], [2.079, 2.641, 21.926], [5.58, 4.527, 22.889], [5.438, 4.213, 18.916], [0.308, 0.216, 23.419], [5.56, 7.046, 22.19], [3.819, 6.699, 24.133], [9.001, 4.152, 15.662], [0.315, 9.136, 24.721], [0.377, 10.114, 12.618], [6.719, 8.821, 17.297], [7.308, 9.139, 24.721], [0.712, 4.53, 17.134], [2.078, 4.524, 22.891], [0.32, 6.695, 24.139], [7.135, 3.7, 21.121], [7.334, 5.51, 22.392], [9.101, 3.673, 19.83], [2.877, 9.35, 14.816], [3.74, 6.156, 17.498], [5.568, 9.619, 22.86], [7.233, 0.175, 19.718], [1.829, 10.115, 19.281], [1.4, 0.134, 14.489], [8.848, 7.804, 20.154], [5.575, 2.613, 21.762], [2.065, 7.95, 24.001], [1.271, 7.802, 18.055], [5.509, 0.102, 14.095], [0.513, 3.701, 21.211], [9.072, 7.043, 22.194], [9.063, 9.614, 22.875], [1.653, 8.062, 20.014], [7.413, 8.443, 15.469], [0.003, 0.32, 18.205], [5.388, 2.17, 17.554], [8.176, 2.682, 16.143], [3.945, 3.687, 16.74], [4.407, 10.039, 15.32], [9.09, 5.481, 18.073], [10.089, 6.574, 15.847], [6.82, 0.428, 17.675], [9.047, 1.078, 19.741], [0.619, 2.346, 18.479], [7.949, 6.549, 13.452], [5.63, 6.302, 15.285], [2.422, 4.138, 19.054], [7.275, 8.857, 20.797], [3.889, 5.083, 18.825], [6.664, 7.315, 14.362], [5.701, 8.02, 13.043], [9.017, 1.182, 15.982], [4.868, 9.047, 16.63], [1.403, 0.978, 16.382], [4.464, 4.173, 13.932], [8.851, 0.491, 13.682], [4.886, 2.254, 13.937]]}, "structure_after_r2SCAN": {"cell_angstrom": [10.5, 10.5, 30.0], "elements": "Si O Si O O O O Si Si Si O Si Si O O O O O Si O O O Si Si O O Si O O Si Si O Si O O O O O Si O O Si O O O O O Si Si O O O O Si Si O O O O O O Si Si O O O O Si O Si O O O Hf Hf O Hf Hf O Hf Hf O O O O O O O O O Hf Hf Hf O O O O O O O Hf Hf Hf Hf O O O O Hf O O O Hf O O Hf O O O O O Hf O O O O O Hf O O O O Hf O Hf Hf Hf Hf O O O O O Hf O Ce Ce Ge O Ge O O O O O O O O O Ge Ge O O O O O Ce Ce", "tags": "111110010000110110011101010101100001001110000101001011000001110010111011222111211211211111222111121211121212111112122212112122121112111112111221111111111111111111111111", "positions_angstrom": [[6.382, 6.869, 9.868], [2.398, 3.463, 14.799], [1.827, 4.455, 10.842], [4.188, 1.474, 15.822], [7.186, 0.575, 9.908], [4.228, 0.771, 6.226], [3.615, 0.023, 8.58], [0.012, 6.822, 10.341], [8.544, 1.323, 6.342], [1.654, 8.799, 6.846], [7.317, 7.693, 6.323], [6.32, 3.353, 6.378], [8.022, 5.864, 11.978], [7.47, 3.309, 10.081], [10.498, 6.438, 8.767], [6.618, 5.905, 11.162], [9.045, 6.523, 10.923], [3.289, 8.769, 6.677], [4.272, 9.977, 7.196], [6.741, 8.337, 10.428], [2.877, 1.499, 13.273], [7.984, 3.288, 17.531], [1.027, 1.058, 6.057], [6.015, 3.183, 9.346], [3.034, 5.487, 8.243], [5.072, 2.114, 10.144], [7.544, 6.204, 6.966], [0.531, 8.3, 10.709], [8.376, 9.32, 8.206], [6.004, 1.031, 10.895], [7.941, 2.928, 11.601], [3.107, 3.1, 7.352], [0.102, 6.146, 7.187], [7.594, 2.522, 5.793], [7.888, 10.376, 5.926], [9.093, 1.905, 11.962], [9.104, 5.886, 6.659], [1.35, 9.315, 8.388], [10.247, 5.3, 16.41], [9.689, 10.457, 10.174], [0.953, 5.768, 11.09], [2.081, 4.222, 7.887], [1.308, 1.248, 7.663], [0.946, 4.78, 6.88], [2.177, 1.953, 5.279], [1.599, 3.508, 12.106], [8.712, 1.345, 7.986], [6.363, 9.054, 11.841], [7.343, 9.203, 6.926], [6.665, 4.953, 6.385], [6.604, 2.026, 12.126], [1.139, 9.95, 5.799], [5.283, 10.231, 11.469], [4.057, 5.542, 9.481], [8.544, 0.18, 9.11], [5.803, 9.532, 7.318], [6.145, 2.661, 7.856], [0.892, 7.412, 6.538], [7.179, 6.339, 8.544], [8.23, 4.305, 12.378], [1.506, 3.769, 9.376], [1.772, 2.725, 13.498], [2.012, 0.276, 8.774], [4.918, 3.121, 5.541], [3.364, 4.977, 10.819], [10.025, 1.533, 5.697], [1.676, 0.35, 10.353], [0.477, 9.902, 10.98], [5.296, 4.575, 9.198], [3.613, 2.255, 6.052], [4.772, 6.976, 9.583], [7.768, 9.679, 12.354], [2.53, 9.754, 22.708], [9.536, 8.083, 23.838], [0.797, 5.646, 22.23], [10.9, 9.005, 20.297], [9.645, 2.562, 21.372], [0.81, 4.528, 19.021], [9.546, 4.657, 22.735], [1.663, 7.88, 15.961], [5.975, 7.867, 20.028], [7.787, 6.838, 23.966], [6.907, 7.422, 18.286], [7.808, 1.313, 21.475], [6.034, 1.691, 23.412], [3.831, 1.703, 18.262], [7.9, 6.319, 20.284], [5.967, 9.684, 19.074], [2.915, 6.731, 15.007], [0.426, 9.325, 15.276], [4.277, 0.356, 23.245], [7.778, 0.355, 23.256], [6.034, 8.092, 23.831], [4.093, 8.752, 20.297], [4.293, 3.683, 21.262], [0.462, 1.894, 13.939], [0.815, 6.314, 20.154], [4.289, 9.278, 24.548], [8.937, 9.325, 18.4], [9.537, 1.687, 23.428], [7.94, 4.711, 18.989], [2.519, 2.76, 16.848], [4.27, 0.243, 19.584], [4.297, 5.65, 22.228], [4.555, 6.194, 20.2], [2.536, 1.691, 23.41], [6.684, 3.008, 15.281], [2.525, 7.184, 22.031], [4.433, 5.692, 15.526], [4.081, 1.156, 21.371], [0.869, 1.402, 21.482], [6.055, 1.675, 19.736], [2.544, 2.782, 21.76], [6.047, 4.664, 22.725], [5.902, 4.343, 18.759], [0.776, 0.353, 23.255], [6.027, 7.183, 22.026], [4.286, 6.836, 23.969], [9.328, 4.398, 15.42], [0.782, 9.273, 24.556], [0.424, 10.108, 12.589], [7.125, 9.06, 17.128], [7.776, 9.276, 24.556], [1.054, 4.451, 16.941], [2.546, 4.661, 22.726], [0.787, 6.832, 23.975], [7.607, 3.836, 20.967], [7.802, 5.648, 22.228], [9.565, 3.806, 19.669], [3.087, 9.492, 14.909], [4.234, 6.397, 17.476], [6.035, 9.756, 22.696], [7.694, 0.328, 19.59], [2.358, 10.194, 19.244], [1.528, 0.184, 14.43], [9.285, 7.937, 19.965], [6.04, 2.756, 21.617], [2.533, 8.086, 23.836], [1.765, 7.928, 17.949], [5.715, 0.408, 14.087], [0.952, 3.831, 21.081], [9.539, 7.18, 22.03], [9.53, 9.75, 22.71], [2.151, 8.152, 19.909], [7.78, 8.872, 15.197], [0.521, 0.405, 18.362], [5.791, 2.358, 17.438], [8.343, 3.024, 15.82], [4.289, 3.899, 16.621], [4.609, 10.302, 15.27], [9.558, 5.616, 17.908], [10.643, 6.657, 15.719], [7.26, 0.634, 17.546], [9.483, 1.263, 19.641], [1.176, 2.428, 18.505], [8.144, 6.697, 13.344], [6.171, 6.65, 15.434], [2.864, 4.32, 18.945], [7.761, 8.997, 20.674], [4.344, 5.212, 18.704], [6.986, 7.606, 14.262], [5.801, 8.129, 13.045], [8.913, 1.437, 15.447], [5.242, 9.372, 16.565], [1.556, 1.044, 16.342], [4.829, 4.57, 13.834], [8.91, 0.422, 13.564], [4.897, 2.594, 13.891]]}, "run_times": ["melt and quench of 2 cells with the learned potential PET-MAD, 64 runs (168 atoms): 2,917 to 5,629 s each on 4 vCPUs (AMD EPYC, Intel Xeon).", "r²SCAN relaxation, 128 runs (168 atoms): 474 to 12,619 s each on 16 vCPUs (AMD EPYC, Intel Xeon).", "HSE06 single point, 4 runs (168 atoms): 518 to 1,249 s each on 16 vCPUs (AMD EPYC, Intel Xeon)."]}